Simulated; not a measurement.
{"material": "amorphous SiO₂/largely crystalline HfO₂ with an oxide layer of 50% Ba and 50% Th", "family": "dipole layers between amorphous silica and largely crystalline hafnia", "design": {"dopant": "Ba", "codopant": "Th", "share": 50}, "added_cations_1e14_per_cm2": {"Ba": 3.63, "Th": 3.63}, "method": "Learned potentials made this structure. NEP89 quenched the two films, and PET-MAD relaxed them, and then, with every mass set to 25 u, melted the middle of the stack at 5000 K, held it at 3200 K for 4.5 ps, cooled it to 1400 K in 9 ps and then to 100 K, and relaxed it. r²SCAN at 500 eV (PAW, Γ point, dipole correction) then relaxed it for up to 12 steps, towards 0.12 eV/Å. Atoms tagged 0 stayed where the potentials put them, and those tagged 2 moved as one body. The undoped stacks' and crystalline oxides' values were calculated beforehand in the DFT code, with the same PAW files. A threshold shift is the vacuum step of a blank, which is the same stack with a layer of HfO₂, less this stack's.", "check_against_measurements": "This method missed its check: for six elements, differences between mean shifts were 0.32 V off, where 0.25 was allowed and predicting no change gives 0.44. That supports a large change's direction, and not its size. The other quantities are unchecked. No measured shift was compared for Ba. No measured shift was compared for Th.", "limits": "There is no silicon channel, gate metal or fixed charge, and the layer was put at the interface by hand. The potentials have no explicit long-range electrostatics. PET-MAD's energies favour large dipoles more than r²SCAN's do, so it probably exaggerates differences between layers. The slab's free faces can set its gap. The melt's height is fixed by an assumed volume for each oxide, which the added thickness mostly repeats.", "note": "This is one small glass. Its step scatters from glass to glass by 0.6 to 1.2 V, depending on the layer, so only the mean of many is a prediction. A state's shares are as the DFT code divides it among the atoms, and another division would give other shares.", "zero_of_the_shifts": "The blank only adds HfO₂ to HfO₂, which should shift nothing, yet its vacuum step lies 0.26 ± 0.05 V from that of the stack with no layer, for an unknown cause. So the zero of these shifts is unsure by about that much, and those from the blank were mostly more negative than the measured ones.", "threshold_shift_of_all_cells_V": {"mean": -1.018, "standard_error": 0.074, "cells": 128, "mean_from_the_stack_with_no_layer": -0.753}, "r2SCAN": {"vacuum_step_hafnia_less_silica_eV": -1.721, "slab_gap_eV": 4.236, "highest_filled_state_shares": {"Si": 0.01, "O": 0.93, "Hf": 0.01, "Th": 0.04, "Ba": 0.01}, "lowest_empty_state_shares": {"Si": 0.0, "O": 0.43, "Hf": 0.53, "Th": 0.01, "Ba": 0.02}, "threshold_shift_V": 0.213, "largest_force_left_eV_per_angstrom": 0.181, "dopants": {"Ba": {"effective_coordination_number": 5.27, "oxygen_bond_angstrom": 2.697, "share_of_its_oxygens_on_Si": 0.43, "share_of_its_oxygens_on_Hf": 0.67}, "Th": {"effective_coordination_number": 5.84, "oxygen_bond_angstrom": 2.333, "share_of_its_oxygens_on_Si": 0.38, "share_of_its_oxygens_on_Hf": 0.57}}, "Si_O_Si_bridges": 41, "oxygens_on_one_Si": 14, "O_O_bonds": 0}, "structure_from_the_learned_potentials": {"cell_angstrom": [10.5, 10.5, 30.0], "elements": "Si O O O O O O Si O Si O O Si O Si Si O O O O O O O Si O Si Si Si O Si O O Si O Si O O O Si Si O O O O O O Si Si O O O O O O Si Si O O O O O Si Si O O O O Si O Si O Si O Hf Hf O Hf Hf Hf O O Hf Hf O O Hf Hf O Hf O O O O O O O Hf O Hf Hf O O O Hf O O O O O O Hf O O Hf O O O Hf O O O Hf O O O Hf O Hf O O O O O O O Hf Hf O Hf Hf O O O O O O O Th O Ba O O O Th Ba O Th Ba O O O Th O Ba", "tags": "00010101010100010110011010101001110000010110100111100011001011001011111012222121222122121121212221111221221122111111122222211221112121211221211111111111111111111111", "positions_angstrom": [[4.192, 7.309, 6.323], [10.113, 2.678, 6.999], [5.676, 0.878, 5.201], [8.66, 3.723, 11.994], [7.445, 2.252, 6.706], [6.217, 3.23, 10.979], [2.158, 2.069, 6.478], [8.876, 2.477, 13.069], [2.629, 6.923, 6.095], [4.717, 2.765, 11.399], [1.363, 6.406, 8.424], [6.597, 5.259, 12.631], [7.486, 5.762, 8.657], [6.693, 7.176, 8.544], [5.198, 10.013, 6.02], [8.645, 0.254, 9.819], [8.448, 8.192, 6.456], [1.247, 9.952, 12.212], [5.541, 6.409, 14.832], [10.499, 6.681, 6.056], [5.989, 3.708, 5.333], [7.686, 5.264, 10.171], [4.596, 1.194, 11.735], [3.377, 1.341, 7.273], [4.093, 6.421, 12.564], [1.363, 6.176, 6.796], [1.129, 1.075, 12.359], [5.959, 2.256, 6.083], [7.402, 1.871, 13.266], [1.162, 3.162, 7.159], [6.44, 9.789, 7.041], [10.065, 10.265, 10.421], [1.528, 6.931, 9.936], [9.485, 8.62, 12.643], [8.837, 1.728, 7.304], [5.156, 6.067, 5.964], [8.263, 9.516, 8.859], [6.666, 4.734, 7.703], [5.213, 7.354, 9.161], [6.559, 1.255, 14.551], [4.788, 8.552, 5.417], [4.663, 4.945, 16.799], [4.75, 6.003, 10.012], [4.737, 2.256, 7.183], [7.586, 0.38, 10.989], [1.644, 3.34, 8.715], [6.424, 5.077, 6.109], [7.246, 4.363, 11.438], [1.971, 1.54, 13.687], [5.338, 2.233, 14.954], [2.054, 5.617, 10.909], [8.926, 6.031, 7.974], [8.643, 1.626, 8.911], [3.774, 10.405, 6.689], [5.995, 5.727, 16.294], [10.476, 9.12, 11.514], [4.245, 7.67, 7.921], [7.83, 5.786, 5.609], [5.328, 8.602, 10.154], [1.404, 4.589, 6.473], [4.181, 3.591, 12.664], [3.552, 6.36, 11.055], [8.938, 6.659, 6.463], [8.978, 0.225, 6.691], [1.61, 1.91, 11.045], [2.813, 1.052, 8.77], [0.335, 7.748, 10.619], [2.43, 2.329, 9.715], [2.898, 7.728, 10.371], [5.618, 6.433, 13.198], [10.049, 1.483, 12.555], [8.029, 9.513, 7.249], [7.364, 4.949, 15.999], [9.563, 1.558, 24.372], [4.316, 9.392, 23.271], [0.817, 7.952, 24.796], [6.064, 1.556, 24.373], [3.457, 2.783, 14.344], [9.563, 6.808, 24.371], [4.278, 6.857, 20.161], [2.565, 8.275, 22.979], [7.813, 9.394, 23.274], [2.565, 6.804, 24.368], [4.263, 9.95, 20.912], [0.811, 5.512, 24.738], [0.814, 4.141, 23.27], [9.517, 5.62, 20.501], [7.809, 5.514, 24.745], [0.787, 8.1, 19.131], [9.539, 1.404, 17.434], [7.815, 2.706, 24.798], [7.834, 9.624, 21.29], [6.065, 3.027, 22.983], [7.717, 1.201, 15.664], [7.816, 7.956, 24.799], [4.314, 7.953, 24.797], [7.813, 4.144, 23.273], [2.086, 9.741, 18.845], [7.706, 0.521, 17.549], [5.899, 5.753, 20.67], [6.625, 9.299, 19.078], [2.564, 3.024, 22.978], [4.312, 2.703, 24.797], [2.722, 5.663, 20.679], [7.81, 0.265, 24.747], [9.552, 0.305, 22.788], [6.068, 4.482, 19.2], [5.755, 1.99, 20.132], [0.817, 2.703, 24.796], [2.56, 0.3, 22.786], [2.4, 0.314, 20.51], [7.824, 4.4, 21.213], [4.287, 4.471, 21.229], [6.17, 0.103, 20.592], [0.851, 9.479, 21.118], [9.42, 3.965, 19.248], [9.58, 9.237, 19.134], [0.815, 9.391, 23.27], [9.563, 8.279, 22.983], [6.06, 0.304, 22.787], [0.811, 0.262, 24.74], [4.314, 4.142, 23.27], [2.561, 5.55, 22.786], [0.509, 1.457, 20.443], [0.803, 3.348, 17.416], [6.065, 6.805, 24.372], [6.058, 5.553, 22.785], [7.465, 3.074, 19.708], [6.127, 10.257, 14.125], [8.231, 9.159, 16.912], [4.315, 0.262, 24.743], [0.808, 4.322, 21.085], [6.065, 8.278, 22.984], [7.21, 2.723, 17.755], [9.552, 5.554, 22.786], [7.945, 7.882, 18.473], [9.567, 0.029, 20.675], [9.564, 3.029, 22.983], [2.564, 1.555, 24.37], [1.016, 3.132, 19.406], [4.314, 5.511, 24.741], [9.528, 3.167, 14.371], [5.555, 0.652, 17.606], [8.089, 1.096, 19.725], [0.935, 6.788, 20.603], [0.041, 5.407, 15.766], [3.769, 3.114, 10.129], [4.734, 2.669, 17.901], [2.769, 1.931, 19.348], [0.452, 5.106, 13.187], [6.447, 6.968, 17.318], [6.299, 7.822, 12.81], [3.102, 2.453, 16.361], [9.099, 3.625, 16.548], [1.182, 0.74, 16.536], [1.912, 7.278, 17.702], [5.857, 9.878, 11.826], [8.102, 8.153, 14.62], [9.687, 6.713, 18.698], [2.449, 4.607, 19.011], [2.478, 4.483, 14.59], [2.042, 5.169, 16.687], [7.676, 6.766, 20.273], [4.365, 8.613, 17.975]]}, "structure_after_r2SCAN": {"cell_angstrom": [10.5, 10.5, 30.0], "elements": "Si O O O O O O Si O Si O O Si O Si Si O O O O O O O Si O Si Si Si O Si O O Si O Si O O O Si Si O O O O O O Si Si O O O O O O Si Si O O O O O Si Si O O O O Si O Si O Si O Hf Hf O Hf Hf Hf O O Hf Hf O O Hf Hf O Hf O O O O O O O Hf O Hf Hf O O O Hf O O O O O O Hf O O Hf O O O Hf O O O Hf O O O Hf O Hf O O O O O O O Hf Hf O Hf Hf O O O O O O O Th O Ba O O O Th Ba O Th Ba O O O Th O Ba", "tags": "00010101010100010110011010101001110000010110100111100011001011001011111012222121222122121121212221111221221122111111122222211221112121211221211111111111111111111111", "positions_angstrom": [[4.192, 7.309, 6.323], [10.113, 2.678, 6.999], [5.676, 0.878, 5.201], [8.689, 3.983, 12.084], [7.445, 2.252, 6.706], [6.215, 3.452, 11.138], [2.158, 2.069, 6.478], [8.976, 2.748, 13.143], [2.629, 6.923, 6.095], [4.655, 3.09, 11.369], [1.363, 6.406, 8.424], [6.663, 5.601, 12.639], [7.486, 5.762, 8.657], [6.693, 7.176, 8.544], [5.198, 10.013, 6.02], [8.441, 0.274, 9.856], [8.448, 8.192, 6.456], [1.296, 10.179, 12.148], [5.699, 6.883, 14.799], [10.499, 6.681, 6.056], [5.989, 3.708, 5.333], [7.724, 5.351, 10.179], [4.45, 1.592, 11.915], [3.377, 1.341, 7.273], [4.199, 6.845, 12.57], [1.363, 6.176, 6.796], [1.184, 1.302, 12.378], [5.959, 2.256, 6.083], [7.566, 2.002, 13.284], [1.162, 3.162, 7.159], [6.44, 9.789, 7.041], [9.726, 10.314, 10.736], [1.565, 7.038, 9.908], [9.942, 8.443, 12.823], [8.837, 1.728, 7.304], [5.156, 6.067, 5.964], [8.263, 9.516, 8.859], [6.666, 4.734, 7.703], [5.213, 7.354, 9.161], [6.394, 1.559, 14.35], [4.788, 8.552, 5.417], [4.68, 5.496, 16.787], [4.746, 6.051, 10.079], [4.737, 2.256, 7.183], [7.194, 0.434, 10.838], [1.644, 3.34, 8.715], [6.424, 5.077, 6.109], [7.268, 4.588, 11.519], [2.026, 1.8, 13.697], [5.308, 2.698, 14.618], [2.024, 5.787, 10.994], [8.926, 6.031, 7.974], [8.643, 1.626, 8.911], [3.774, 10.405, 6.689], [6.074, 6.157, 16.259], [10.555, 9.205, 11.566], [4.245, 7.67, 7.921], [7.83, 5.786, 5.609], [5.332, 8.672, 10.047], [1.404, 4.589, 6.473], [3.971, 4.111, 12.417], [3.562, 6.46, 11.134], [8.938, 6.659, 6.463], [8.978, 0.225, 6.691], [1.679, 2.048, 11.032], [2.813, 1.052, 8.77], [0.403, 7.995, 10.468], [2.49, 2.382, 9.685], [2.946, 7.815, 10.343], [5.756, 6.846, 13.166], [10.126, 1.73, 12.621], [8.029, 9.513, 7.249], [7.331, 5.21, 16.005], [9.65, 1.966, 24.382], [4.403, 9.799, 23.281], [0.904, 8.36, 24.805], [6.151, 1.964, 24.382], [3.4, 3.243, 14.184], [9.65, 7.215, 24.381], [4.387, 7.241, 20.174], [2.652, 8.682, 22.988], [7.9, 9.802, 23.284], [2.652, 7.212, 24.378], [4.356, 10.327, 20.917], [0.898, 5.919, 24.748], [0.902, 4.548, 23.279], [9.589, 6.014, 20.501], [7.896, 5.922, 24.754], [0.886, 8.439, 19.1], [9.466, 1.756, 17.125], [7.902, 3.114, 24.808], [7.902, 10.022, 21.29], [6.152, 3.434, 22.993], [7.282, 1.185, 15.633], [7.903, 8.363, 24.809], [4.401, 8.36, 24.807], [7.9, 4.552, 23.282], [2.185, 10.089, 18.854], [7.686, 0.87, 17.523], [6.015, 6.126, 20.674], [6.774, 9.723, 19.017], [2.652, 3.432, 22.987], [4.399, 3.111, 24.807], [2.832, 6.05, 20.678], [7.897, 0.672, 24.757], [9.64, 0.713, 22.797], [6.18, 4.869, 19.187], [5.885, 2.416, 20.24], [0.904, 3.11, 24.806], [2.647, 0.708, 22.796], [2.485, 0.666, 20.504], [7.896, 4.791, 21.22], [4.384, 4.861, 21.237], [6.247, 0.494, 20.563], [0.942, 9.871, 21.141], [9.508, 4.346, 19.269], [9.699, 9.613, 19.126], [0.902, 9.798, 23.28], [9.65, 8.686, 22.993], [6.147, 0.711, 22.797], [0.898, 0.669, 24.749], [4.401, 4.549, 23.28], [2.648, 5.958, 22.795], [0.593, 1.811, 20.38], [0.87, 3.658, 17.484], [6.152, 7.212, 24.381], [6.146, 5.961, 22.795], [7.573, 3.44, 19.715], [5.84, 10.628, 13.847], [8.368, 9.513, 16.891], [4.402, 0.669, 24.752], [0.908, 4.714, 21.11], [6.152, 8.685, 22.993], [7.233, 3.035, 17.771], [9.639, 5.962, 22.796], [8.066, 8.268, 18.414], [9.648, 0.384, 20.67], [9.651, 3.436, 22.993], [2.652, 1.963, 24.38], [1.131, 3.525, 19.456], [4.401, 5.918, 24.751], [9.568, 3.46, 14.45], [5.446, 1.067, 17.816], [8.22, 1.488, 19.706], [1.046, 7.171, 20.601], [0.069, 5.73, 15.878], [3.86, 3.182, 9.96], [4.785, 3.125, 17.993], [2.867, 2.297, 19.348], [0.207, 5.77, 13.267], [6.57, 7.35, 17.308], [6.41, 8.221, 12.699], [3.21, 3.069, 16.281], [9.161, 4.053, 16.601], [1.314, 1.201, 16.629], [2.022, 7.612, 17.696], [5.374, 10.056, 11.665], [8.066, 9.227, 14.4], [9.78, 7.074, 18.709], [2.602, 4.954, 19.019], [2.418, 4.941, 14.479], [2.142, 5.477, 16.643], [7.768, 7.161, 20.272], [4.44, 8.932, 18.002]]}, "run_times": ["melt and quench of 2 cells with the learned potential PET-MAD, 64 runs (164 atoms): 2,105 to 6,146 s each on 4 vCPUs (AMD EPYC, Intel Xeon).", "r²SCAN relaxation, 128 runs (164 atoms): 163 to 2,644 s each on 16 vCPUs (AMD EPYC, Intel Xeon).", "HSE06 single point, 4 runs (164 atoms): 470 to 730 s each on 16 vCPUs (AMD EPYC, Intel Xeon)."]}